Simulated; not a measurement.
{"material": "amorphous Sn₅₁Al₃₀Si₁₉ oxide", "family": "amorphous oxide semiconductors", "design": {"base": "Sn", "second": "Al", "second_percent": 30, "third": "Si", "third_percent": 19, "fourth": null, "fourth_percent": 0}, "nominal_atomic_percent": {"Al": 10.53, "O": 64.91, "Si": 6.67, "Sn": 17.89}, "method": "One cell of this glass, which learned potentials quenched from the melt and DFT then relaxed. One cell's values scatter about the glass's. Springs kept the hot anions from pairing. So fast a quench leaves more disorder than a real glass has, and the composition may really crystallise or unmix. VASP then calculated the cells in r²SCAN+rVV10 at one k-point, without spin. A cell counts as relaxed if no force is over 0.15 eV/Å. A learned potential proposes how the ions follow a strain or a field, and directions in which it slides are pinned. That can leave one cell's modulus a fifth too high. The moduli are Voigt's averages, an upper bound. Neighbours are counted within 1.32 times the cation's usual distance to its three nearest anions, and their means are over the cations. The mean bond length averages each kind of bond's median. The formation energy is from the elements' crystals and molecules, whose runs had their own cutoff and k-meshes, with no correction. The electrons' responses are plain r²SCAN's. The spectrum is of independent electrons on a finer mesh, with the empty bands raised by HSE06's shift. Tauc's line is fitted where α is 30,000 to 200,000 per cm, and no gap is given where it ends well below the cells' lowest transitions. The index is at 633 nm, from ε∞ in a finite field, with that spectrum's dispersion.", "check_against_measurements": {"summary": "Against measurements on dense films and bulk glasses of oxides and oxynitrides, this method's mean error, and its root-mean-square error in a change, were: density 1% low and 5% (45 cases); Young's modulus 18% low and 21% (29 cases); index 1% high and 3% (34 cases); dielectric constant κ 3% low and 37% (76 cases); Tauc gap 13% low and 23% (31 cases, and 1 with no value). Over amorphous materials of all sorts, they were 1% high and 2% for 50 bond lengths, and 1% high and 13% for 53 coordination numbers. No formation energy or thermal conductivity was compared.", "properties": {"density": {"bar": "met", "least_change_taken_as_resolved": "12%"}, "Young's modulus": {"bar": "missed, with an error in a change of 21% (23% among films), against a bar of 11% and 64% for predicting no change", "least_change_taken_as_resolved": "26%"}, "refractive index": {"bar": "missed, with an error in a change of 4.1% among films, against a bar of 3.5% and 19% for predicting no change", "least_change_taken_as_resolved": "7%"}, "dielectric constant κ": {"bar": "missed, with an error in a change of 37% (45% among films), against a bar of 15% and 90% for predicting no change", "least_change_taken_as_resolved": "57%"}, "mean bond length": {"bar": "missed, with an error in a change of 2.7% among films, against a bar of 2% and 22% for predicting no change", "least_change_taken_as_resolved": "4%"}, "mean coordination number": {"bar": "missed, with an error in a change of 13% (15% among films), against a bar of 10% and 69% for predicting no change", "least_change_taken_as_resolved": "17%"}}}, "atoms_in_the_cell": {"Al": 12, "O": 66, "Si": 6, "Sn": 18}, "density_g_per_cm3": 5.086, "youngs_modulus_gpa": 110.077, "mean_coordination": 5.361, "mean_bond_length_angstrom": 1.946, "formation_energy_ev_per_atom": -2.351, "static_dielectric_constant": 14.619, "refractive_index": 1.877, "bulk_modulus_gpa": 105.399, "shear_modulus_gpa": 41.509, "electronic_dielectric_constant": 3.417, "hse06_gap_between_levels_at_gamma_ev": 3.385, "failures": [], "structure_from_the_learned_potential": {"cubic_cell_side_angstrom": 10.646, "positions_angstrom": {"Al": [[7.85, 4.534, 4.877], [4.292, 8.919, 0.192], [6.173, 10.456, 8.311], [0.611, 7.59, 8.645], [0.599, 0.372, 4.737], [3.7, 1.999, 7.663], [3.401, 0.053, 5.923], [2.521, 3.653, 9.528], [7.125, 10.513, 0.627], [5.696, 2.734, 4.608], [10.465, 5.154, 10.295], [0.514, 1.627, 7.056]], "O": [[5.358, 7.271, 0.401], [7.843, 9.376, 8.624], [1.054, 3.835, 10.509], [4.155, 6.058, 5.609], [9.306, 5.272, 3.775], [6.114, 1.12, 3.883], [3.478, 1.302, 2.494], [6.874, 0.764, 9.691], [8.349, 5.55, 6.384], [5.302, 2.547, 8.17], [9.756, 5.561, 8.782], [2.599, 9.0, 6.239], [6.346, 8.937, 3.365], [3.003, 3.856, 7.793], [2.202, 0.986, 7.157], [1.898, 4.398, 4.923], [10.059, 0.625, 6.071], [5.928, 5.16, 7.738], [4.112, 2.076, 5.605], [3.328, 9.187, 2.7], [7.758, 3.248, 8.277], [0.859, 8.724, 2.053], [0.851, 0.874, 0.484], [1.979, 5.799, 1.828], [5.486, 9.912, 1.186], [3.016, 10.238, 0.21], [7.214, 3.306, 3.709], [3.44, 5.01, 10.356], [0.379, 3.19, 7.775], [9.555, 2.728, 2.732], [1.644, 7.092, 4.65], [3.906, 6.665, 8.409], [1.386, 3.164, 2.684], [4.447, 0.123, 7.483], [4.554, 6.648, 3.059], [1.411, 6.776, 7.083], [6.127, 4.246, 10.454], [7.385, 5.797, 1.963], [9.783, 8.031, 9.592], [7.2, 0.237, 6.827], [4.581, 4.004, 3.925], [0.334, 9.21, 4.76], [2.008, 8.88, 8.833], [8.825, 7.658, 2.758], [1.2, 6.343, 9.908], [8.134, 8.411, 6.026], [8.634, 10.645, 1.639], [3.02, 7.678, 0.567], [2.911, 1.942, 9.372], [5.631, 8.314, 6.72], [4.755, 10.011, 4.984], [8.432, 10.507, 4.178], [9.258, 3.477, 5.562], [6.859, 1.665, 1.32], [0.9, 2.163, 5.143], [7.588, 8.645, 0.425], [2.366, 0.364, 4.53], [9.231, 3.199, 10.591], [9.92, 5.618, 1.217], [10.595, 0.473, 8.466], [7.246, 6.931, 8.974], [6.507, 5.844, 4.702], [0.274, 0.472, 2.991], [0.006, 8.504, 7.105], [6.556, 3.444, 5.976], [5.089, 9.218, 9.264]], "Si": [[1.154, 8.169, 5.839], [4.931, 5.6, 4.269], [8.942, 6.063, 2.373], [8.189, 8.135, 9.642], [6.314, 3.579, 7.541], [2.443, 6.204, 0.319]], "Sn": [[9.187, 9.917, 7.217], [1.759, 0.216, 9.359], [2.636, 5.338, 6.543], [9.73, 9.399, 2.902], [2.403, 7.429, 2.843], [5.359, 5.845, 9.629], [0.096, 2.567, 1.134], [6.442, 7.501, 2.033], [9.39, 4.191, 7.481], [4.832, 10.468, 3.022], [1.944, 10.516, 1.926], [6.746, 9.693, 5.256], [3.849, 8.543, 7.803], [2.741, 2.504, 4.112], [0.044, 3.771, 4.172], [7.961, 1.544, 3.013], [7.306, 2.71, 10.302], [6.974, 6.859, 6.855]]}}, "structure_relaxed_by_dft": {"cubic_cell_side_angstrom": 10.636, "positions_angstrom": {"Al": [[7.845, 4.534, 4.866], [4.294, 8.908, 0.195], [6.159, 10.453, 8.303], [0.612, 7.592, 8.64], [0.598, 0.375, 4.729], [3.704, 1.99, 7.647], [3.392, 0.054, 5.912], [2.53, 3.638, 9.529], [7.126, 10.495, 0.626], [5.692, 2.732, 4.605], [10.451, 5.141, 10.284], [0.522, 1.636, 7.047]], "O": [[5.357, 7.262, 0.393], [7.836, 9.378, 8.62], [1.056, 3.827, 10.498], [4.153, 6.048, 5.609], [9.301, 5.263, 3.775], [6.105, 1.127, 3.881], [3.476, 1.31, 2.493], [6.862, 0.762, 9.686], [8.345, 5.545, 6.373], [5.303, 2.528, 8.165], [9.726, 5.55, 8.781], [2.591, 8.991, 6.228], [6.337, 8.912, 3.375], [3.017, 3.844, 7.797], [2.202, 0.985, 7.145], [1.893, 4.407, 4.946], [10.053, 0.632, 6.064], [5.918, 5.148, 7.729], [4.108, 2.074, 5.607], [3.338, 9.171, 2.683], [7.758, 3.234, 8.27], [0.854, 8.716, 2.05], [0.849, 0.873, 0.485], [1.976, 5.794, 1.828], [5.493, 9.894, 1.193], [3.02, 10.227, 0.214], [7.203, 3.313, 3.699], [3.44, 5.002, 10.34], [0.397, 3.209, 7.751], [9.554, 2.725, 2.744], [1.625, 7.091, 4.636], [3.883, 6.642, 8.376], [1.395, 3.179, 2.682], [4.439, 0.122, 7.475], [4.541, 6.641, 3.052], [1.389, 6.768, 7.075], [6.126, 4.246, 10.436], [7.377, 5.784, 1.963], [9.777, 8.024, 9.584], [7.188, 0.239, 6.819], [4.566, 3.993, 3.924], [0.318, 9.208, 4.754], [2.002, 8.876, 8.822], [8.814, 7.648, 2.762], [1.196, 6.33, 9.888], [8.125, 8.401, 6.019], [8.632, 10.63, 1.636], [3.019, 7.67, 0.548], [2.915, 1.93, 9.363], [5.618, 8.301, 6.709], [4.748, 10.005, 4.98], [8.413, 10.498, 4.175], [9.244, 3.466, 5.554], [6.858, 1.66, 1.322], [0.909, 2.162, 5.141], [7.58, 8.631, 0.429], [2.366, 0.364, 4.513], [9.219, 3.185, 10.59], [9.917, 5.602, 1.22], [10.59, 0.488, 8.459], [7.231, 6.933, 8.955], [6.5, 5.838, 4.693], [0.274, 0.478, 2.985], [10.636, 8.505, 7.101], [6.553, 3.442, 5.969], [5.086, 9.203, 9.252]], "Si": [[1.139, 8.163, 5.832], [4.919, 5.595, 4.261], [8.935, 6.053, 2.375], [8.181, 8.129, 9.63], [6.311, 3.567, 7.538], [2.44, 6.194, 0.314]], "Sn": [[9.174, 9.915, 7.208], [1.761, 0.215, 9.353], [2.643, 5.342, 6.573], [9.718, 9.394, 2.9], [2.4, 7.423, 2.841], [5.348, 5.84, 9.611], [0.099, 2.567, 1.142], [6.437, 7.493, 2.027], [9.383, 4.19, 7.47], [4.827, 10.46, 3.021], [1.948, 10.506, 1.927], [6.735, 9.682, 5.251], [3.842, 8.533, 7.791], [2.75, 2.518, 4.105], [0.052, 3.765, 4.182], [7.953, 1.549, 3.015], [7.294, 2.704, 10.296], [6.962, 6.848, 6.835]]}}, "run_times": ["melt and quench on the learned potential PET-MAD-S 1.6 (with VASP's single points, to correct its pressure), 6 runs (100 to 102 atoms): 2,628 to 4,649 s each on 16 vCPUs (AMD EPYC, Intel Xeon).", "r²SCAN+rVV10 relaxation in VASP, 6 runs (100 to 102 atoms): 263 to 697 s each on 16 vCPUs (AMD EPYC, Intel Xeon).", "r²SCAN response to a field in VASP, 4 runs (100 to 102 atoms): 771 to 1,670 s each on 16 vCPUs (AMD EPYC, Intel Xeon).", "r²SCAN+rVV10 force constants in VASP, 4 runs (100 to 102 atoms): 641 to 770 s each on 16 vCPUs (AMD EPYC, Intel Xeon).", "r²SCAN+rVV10 elastic constants in VASP, 6 runs (100 to 102 atoms): 965 to 1,516 s each on 16 vCPUs (AMD EPYC, Intel Xeon).", "HSE06 levels in VASP, 4 runs (100 to 102 atoms): 180 to 262 s each on 16 vCPUs (AMD EPYC).", "r²SCAN optical spectrum in VASP, 4 runs (100 to 102 atoms): 716 to 1,563 s each on 16 vCPUs (AMD EPYC, Intel Xeon)."]}